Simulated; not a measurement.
{"material": "Al0.75Sc0.25N with Zn on 2.08% of the cation sites and Zr on 2.08% of the cation sites, stress-free", "series": ["Al0.75Sc0.25N with 1 X on cation sites and 1 Zr on cation sites, in a cell of 48 formula units, stress-free: the element X changes", "Al0.75Sc0.25N with 1 Zn on cation sites and 1 X on cation sites, in a cell of 48 formula units, stress-free: the element X changes", "Al0.75Sc0.25N with n Zn on cation sites and n Zr on cation sites, in a cell of 48 formula units, stress-free: the number n changes"], "method": "Plane-wave PAW DFT in our DFT code, with static nuclei, in a neutral periodic cell of 48 formula units, Al34Sc12ZrZnN48. Structures were searched with the learned potential PET-MAD, which also proposed the steps, and relaxed on r²SCAN+rVV10's forces at the k-point (¼, ¼, ¼). Values in r²SCAN, PBEsol and LDA are each relaxed again in that functional, on its own lattice, and HSE06's are single points on the r²SCAN+rVV10 structures. Energies, gaps and charges are taken on four k-points that include Γ, after a search for lower electronic states, which also tries spin in the main method, and in the others if the gap is narrow. A gap is between the last filled and the first empty level there, a defect's included. The smooth cutoff is centred at 570 eV, or 510 eV in HSE06. The cell's size and c/a are free, and it keeps its hexagonal or cubic shape. The cations are in one fixed quasi-random arrangement. Coordinations are Hoppe's effective ones, with their weighted bond lengths. The layered structure is the wurtzite's own cell, relaxed with each column's mean buckling held at zero, so it needn't be a minimum. Rock salt and zinc blende have a quasi-random arrangement of their own. Two cells' levels are lined up by the mean electrostatic potential at their N atoms. There is no vibrational, surface or interface energy.", "known_errors": ["The checks against measurements give mean differences, for r²SCAN+rVV10 unless another method is named. Our marks were set beforehand. A value's is in brackets, and changes between compositions or stresses have to be within 50% of their size, with 80% going the right way.", "The lattice constant a, against AlScN and GaScN films: 0.8% off on 13 values (mark 1%); the changes are 31% off; 9 of 9 go the right way. This met our marks.", "The ratio c/a, against AlScN, AlBN, GaScN and ZnMgO films: 0.9% off on 20 values (mark 1.5%); the changes are 33% off; 12 of 12 go the right way. This met our marks.", "The HSE06 gap, against AlScN, AlBN, AlYN and ZnMgO films: 12% off on 13 values (mark 10%); the changes are 39% off; 7 of 8 go the right way. This missed our marks.", "The dopant's share past which rock salt is lower than wurtzite, against where it first appears in films: 33% off on 4 values (mark 25%). This missed our marks. It's 49% against 35 to 40% in AlScN, 37% against 58% in ZnMgO, and 19% against 30% in AlCrN.", "Other dopants weren't checked, nor the effects of vacancies or strain.", "VASP's r²SCAN+rVV10 differs by 1% on 7 energies (of 339 meV per formula unit on average).", "In undoped crystals, on 33 energies (of 350 meV per formula unit on average), the differences from the RPA are 3% for r²SCAN+rVV10, 5% for r²SCAN, 9% for PBEsol, 6% for LDA and 4% for HSE06.", "A doped cell's stress-free phases are searched twice, the second time harder. So a lower form may remain.", "Another quasi-random arrangement of the dopants changed 36 energies between phases by 5% on average, and 27 meV per formula unit at most."], "energy_over_the_wurtzite_phase_meV_per_formula_unit": {"layered hexagonal (held flat)": {"r²SCAN+rVV10": 112.3, "r²SCAN": 122.8, "PBEsol": 74.7, "LDA": 67.0, "HSE06": 109.3, "methods_agree_on_the_sign": "yes"}, "rock salt": {"r²SCAN+rVV10": 165.5, "r²SCAN": 210.6, "PBEsol": 83.2, "LDA": 63.3, "HSE06": 168.8, "methods_agree_on_the_sign": "yes"}, "zinc blende": {"r²SCAN+rVV10": 106.8, "r²SCAN": 105.9, "PBEsol": 99.1, "LDA": 102.5, "HSE06": 110.9, "methods_agree_on_the_sign": "yes"}}, "lowest_of_these": {"r²SCAN+rVV10": "wurtzite", "r²SCAN": "wurtzite", "PBEsol": "wurtzite", "LDA": "wurtzite", "HSE06": "wurtzite"}, "changes": {"from": "AlN with Sc on 25% of the cation sites, stress-free", "the layered hexagonal (held flat) phase's energy over the wurtzite phase's, in meV per formula unit": {"r²SCAN+rVV10": 0.7, "r²SCAN": 0.5, "PBEsol": -0.1, "LDA": 0.6, "HSE06": -0.4, "methods_agree_on_the_sign": "too close to tell"}, "the rock salt phase's energy over the wurtzite phase's, in meV per formula unit": {"r²SCAN+rVV10": 7.8, "r²SCAN": 8.2, "PBEsol": 8.7, "LDA": 9.9, "HSE06": 8.5, "methods_agree_on_the_sign": "yes"}, "the zinc blende phase's energy over the wurtzite phase's, in meV per formula unit": {"r²SCAN+rVV10": 7.0, "r²SCAN": 7.0, "PBEsol": 5.7, "LDA": 6.0, "HSE06": 7.2, "methods_agree_on_the_sign": "yes"}, "the wurtzite phase's gap, in eV": {"r²SCAN+rVV10": -0.32, "r²SCAN": -0.34, "PBEsol": -0.25, "LDA": -0.27, "HSE06": -0.28, "methods_agree_on_the_sign": "yes"}, "the wurtzite phase's last filled and first empty levels, in eV": {"HSE06": [0.32, 0.05]}}, "phases": {"wurtzite": {"search": "PET-MAD relaxed 51 starts, of which 51 kept this phase, and r²SCAN+rVV10 refined 2.", "r²SCAN+rVV10": {"a_A": 3.232, "c_A": 5.016, "c_over_a": 1.552, "mean_u": 0.3911, "least_and_most_buckling_of_a_column_A": [0.34, 0.63], "volume_per_cation_site_A3": 22.69, "by_element": {"Al": {"coordination": 4.0, "bond_A": 1.901, "bader_charge_e": 2.5}, "Sc": {"coordination": 4.0, "bond_A": 2.076, "bader_charge_e": 1.89}, "Zn": {"coordination": 4.0, "bond_A": 2.035, "bader_charge_e": 1.08}, "Zr": {"coordination": 4.0, "bond_A": 2.072, "bader_charge_e": 2.32}, "N": {"coordination": 3.8, "bond_A": 1.935, "bader_charge_e": -2.31}}}, "r²SCAN": {"a_A": 3.236, "c_A": 5.029}, "PBEsol": {"a_A": 3.238, "c_A": 5.007}, "LDA": {"a_A": 3.214, "c_A": 4.957}, "gap_eV": {"r²SCAN+rVV10": 3.61, "r²SCAN": 3.63, "PBEsol": 3.18, "LDA": 3.13, "HSE06": 4.53}}, "layered hexagonal (held flat)": {"r²SCAN+rVV10": {"a_A": 3.404, "c_A": 4.285, "c_over_a": 1.259, "mean_u": 0.5, "least_and_most_buckling_of_a_column_A": [0.0, 0.0], "volume_per_cation_site_A3": 21.49, "by_element": {"Al": {"coordination": 4.5, "bond_A": 1.968, "bader_charge_e": 2.51}, "Sc": {"coordination": 4.9, "bond_A": 2.107, "bader_charge_e": 1.88}, "Zn": {"coordination": 4.4, "bond_A": 2.061, "bader_charge_e": 1.13}, "Zr": {"coordination": 4.9, "bond_A": 2.092, "bader_charge_e": 2.34}, "N": {"coordination": 4.5, "bond_A": 2.0, "bader_charge_e": -2.32}}}, "r²SCAN": {"a_A": 3.408, "c_A": 4.292}, "PBEsol": {"a_A": 3.41, "c_A": 4.275}, "LDA": {"a_A": 3.384, "c_A": 4.235}, "gap_eV": {"r²SCAN+rVV10": 2.22, "r²SCAN": 2.24, "PBEsol": 1.81, "LDA": 1.76, "HSE06": 3.06}, "last_filled_and_first_empty_levels'_shifts_from_the_wurtzite_phase_eV": {"HSE06": [1.03, -0.44]}}, "rock salt": {"search": "PET-MAD relaxed 51 starts, of which 51 kept this phase, and r²SCAN+rVV10 refined 2.", "r²SCAN+rVV10": {"a_A": 4.192, "volume_per_cation_site_A3": 18.41, "by_element": {"Al": {"coordination": 5.9, "bond_A": 2.062, "bader_charge_e": 2.53}, "Sc": {"coordination": 5.9, "bond_A": 2.157, "bader_charge_e": 1.9}, "Zn": {"coordination": 5.7, "bond_A": 2.153, "bader_charge_e": 1.17}, "Zr": {"coordination": 5.9, "bond_A": 2.142, "bader_charge_e": 2.38}, "N": {"coordination": 5.8, "bond_A": 2.085, "bader_charge_e": -2.34}}}, "r²SCAN": {"a_A": 4.197}, "PBEsol": {"a_A": 4.192}, "LDA": {"a_A": 4.157}, "gap_eV": {"r²SCAN+rVV10": 1.82, "r²SCAN": 1.84, "PBEsol": 1.37, "LDA": 1.3, "HSE06": 2.69}, "last_filled_and_first_empty_levels'_shifts_from_the_wurtzite_phase_eV": {"HSE06": [0.87, -0.97]}}, "zinc blende": {"search": "PET-MAD relaxed 51 starts, of which 51 kept this phase, and r²SCAN+rVV10 refined 2.", "r²SCAN+rVV10": {"a_A": 4.507, "volume_per_cation_site_A3": 22.89, "by_element": {"Al": {"coordination": 4.0, "bond_A": 1.907, "bader_charge_e": 2.48}, "Sc": {"coordination": 4.0, "bond_A": 2.067, "bader_charge_e": 1.87}, "Zn": {"coordination": 4.0, "bond_A": 2.036, "bader_charge_e": 1.04}, "Zr": {"coordination": 4.0, "bond_A": 2.059, "bader_charge_e": 2.27}, "N": {"coordination": 3.8, "bond_A": 1.94, "bader_charge_e": -2.29}}}, "r²SCAN": {"a_A": 4.513}, "PBEsol": {"a_A": 4.51}, "LDA": {"a_A": 4.474}, "gap_eV": {"r²SCAN+rVV10": 2.78, "r²SCAN": 2.81, "PBEsol": 2.36, "LDA": 2.35, "HSE06": 3.53}, "last_filled_and_first_empty_levels'_shifts_from_the_wurtzite_phase_eV": {"HSE06": [0.07, -0.94]}}}, "r²SCAN+rVV10_structure_of_the_wurtzite_phase": {"cell_A": [[9.697, 0.0, 0.0], [0.0, 11.197, 0.0], [0.0, 0.0, 10.032]], "fractional_positions": {"Al": "0.9986 0.0031 0.0014; 0.1615 0.2514 0.0025; 0.0003 0.1629 0.2509; 0.1621 0.4103 0.2479; 0.9944 0.0001 0.5019; 0.1530 0.2538 0.5010; 0.9973 0.1620 0.7532; 0.1629 0.4156 0.7547; 0.0010 0.4993 0.0022; 0.1572 0.9204 0.2570; 0.0003 0.5029 0.5010; 0.1561 0.7536 0.5064; 0.9934 0.6701 0.7478; 0.1606 0.9203 0.7484; 0.3305 0.1736 0.2626; 0.5036 0.4100 0.2559; 0.5099 0.2490 0.4992; 0.3325 0.4962 0.0089; 0.5009 0.7485 0.9987; 0.5069 0.9212 0.2574; 0.5096 0.7520 0.5051; 0.5026 0.9139 0.7467; 0.8362 0.2456 0.0048; 0.6687 0.1611 0.2574; 0.6738 0.9964 0.5037; 0.8344 0.2423 0.4998; 0.6726 0.1578 0.7479; 0.6647 0.5033 0.0023; 0.8372 0.7495 0.9995; 0.8374 0.9198 0.2534; 0.6719 0.5051 0.5013; 0.8353 0.7509 0.5032; 0.6732 0.6768 0.7552; 0.8398 0.9153 0.7485", "Sc": "0.1554 0.7513 0.9921; 0.3300 0.0003 0.0070; 0.5032 0.2524 0.0018; 0.3327 0.9959 0.4827; 0.3279 0.1663 0.7342; 0.5003 0.4182 0.7428; 0.3302 0.6734 0.2443; 0.3280 0.4964 0.4838; 0.3327 0.6684 0.7413; 0.6731 0.9934 0.9944; 0.8370 0.4138 0.2501; 0.6709 0.6730 0.2419", "Zn": "0.0005 0.6699 0.2542", "Zr": "0.8377 0.4131 0.7419", "N": "0.9995 0.0035 0.1923; 0.1642 0.2460 0.1943; 0.9976 0.1631 0.4409; 0.1454 0.4104 0.4354; 0.9990 0.0028 0.6910; 0.1431 0.2577 0.6901; 0.9985 0.1684 0.9440; 0.1655 0.4162 0.9453; 0.0117 0.4971 0.1862; 0.1641 0.7670 0.1929; 0.9976 0.6653 0.4583; 0.1465 0.9123 0.4444; 0.0109 0.5074 0.6926; 0.1505 0.7584 0.7003; 0.9821 0.6541 0.9344; 0.1550 0.9283 0.9353; 0.3325 0.0054 0.2271; 0.5020 0.2446 0.2116; 0.3297 0.1856 0.4563; 0.5189 0.4126 0.4480; 0.3329 0.9853 0.6935; 0.5178 0.2417 0.6891; 0.3223 0.1749 0.9423; 0.5000 0.4287 0.9482; 0.3339 0.4832 0.2050; 0.4998 0.7682 0.1853; 0.3326 0.6834 0.4614; 0.5195 0.9107 0.4446; 0.3184 0.4906 0.6883; 0.5160 0.7543 0.6928; 0.3405 0.6583 0.9567; 0.4972 0.9057 0.9340; 0.6691 0.0012 0.2026; 0.8331 0.2353 0.1935; 0.6707 0.1613 0.4468; 0.8345 0.4137 0.4674; 0.6710 0.9952 0.6972; 0.8343 0.2333 0.6884; 0.6805 0.1698 0.9351; 0.8323 0.4131 0.9538; 0.6561 0.4935 0.1890; 0.8392 0.7657 0.1845; 0.6710 0.6669 0.4501; 0.8351 0.9157 0.4454; 0.6729 0.5172 0.6918; 0.8337 0.7538 0.6934; 0.6691 0.6681 0.9484; 0.8509 0.9092 0.9360"}}, "run_times": ["one phase's search with PET-MAD, and its r²SCAN+rVV10 relaxations in our DFT code, 6 runs (96 atoms): 90 to 336 s each on 8 vCPUs (AMD EPYC, AMD EPYC 9755, Intel Xeon).", "one route's r²SCAN+rVV10 relaxations and elastic bands in our DFT code, with starts and steps from PET-MAD (96 atoms): 649 s on 8 vCPUs (AMD EPYC 9755).", "r²SCAN+rVV10 single points in our DFT code, with a search for lower electronic states and Bader charges (96 atoms): 796 s on 8 vCPUs (AMD EPYC 9755).", "the phases, bands and saddle relaxed again in r²SCAN, in our DFT code, with steps from PET-MAD (96 atoms): 598 s on 8 vCPUs (AMD EPYC 9755).", "r²SCAN single points in our DFT code, with a search for lower electronic states (96 atoms): 397 s on 8 vCPUs (AMD EPYC 9755).", "the phases, bands and saddle relaxed again in PBEsol, in our DFT code, with steps from PET-MAD (96 atoms): 492 s on 8 vCPUs (AMD EPYC 9755).", "PBEsol single points in our DFT code, with a search for lower electronic states (96 atoms): 88 s on 8 vCPUs (AMD EPYC 9755).", "the phases, bands and saddle relaxed again in LDA, in our DFT code, with steps from PET-MAD (96 atoms): 400 s on 8 vCPUs (AMD EPYC 9755).", "LDA single points in our DFT code, with a search for lower electronic states (96 atoms): 70 s on 8 vCPUs (AMD EPYC 9755).", "HSE06 single points in our DFT code, with a search for lower electronic states (96 atoms): 38 s on one H100."]}